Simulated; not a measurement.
{"formula": "La4AuGeO", "space_group": "Cmcm", "property": "Mössbauer parameters", "of": {"nucleus": "197Au"}, "method": {"name": "r²SCAN", "program": "dft", "known_error": "Those of linear gold(I) were 11 to 38% too small, and those of square-planar gold(III) up to 1.9 mm/s off, most of all where the measured one is near zero."}, "notes": ["Spin–orbit coupling is left out, which can move the gradients at and beside Au. In our tests it moved some heavy elements' by next to nothing, and Bi's in Bi₂Se₃ by over half.", "The line was fitted to shifts from −1.47 to +2.45 mm/s, so one outside that range may be further off."], "structure": {"cell": {"a": 6.902, "b": 15.969, "c": 6.895}, "sites": [["La", "4c", 0, 0.0652, 0.25], ["La", "4c", 0, 0.4294, 0.25], ["La", "8d", 0.25, 0.25, 0], ["Au", "4c", 0, 0.8821, 0.25], ["Ge", "4c", 0, 0.6171, 0.25], ["O", "4c", 0, 0.2488, 0.25]], "relaxed_in": "r²SCAN", "starting_structure": "a calculated one from the Alexandria database"}, "values": {"sites": {"Au": {"isomer_shift_mm_per_s": null, "quadrupole_splitting_mm_per_s": 3.87, "Vzz_1e21_V_per_m2": 36.5, "asymmetry": 0.01, "Vzz_axis": "along b (towards a neighbouring La)"}}}, "ground_state": {"method": "r²SCAN", "program": "dft", "energy_above_hull_meV_per_atom": 68, "magnetic_order": "none"}, "notes_on_the_results": {"notes": ["The parameters are for atoms at rest. Velocities are for the γ ray of 77.3 keV. The splitting has the sign of eQVzz, for the ground level's tabulated quadrupole moment Q of +547 mb (Stone, IAEA, INDC(NDS)-0833, 2021).", "At Au the isomer shift comes out as +6.62 mm/s.", "By Löwdin's projections in the DFT code, Au's d orbitals hold 9.54 electrons, and dxy + dx²−y² − (dxz + dyz)/2 − dz² is +0.06, with z along the axis of Vzz. These counts move charge from anions to cations, so they compare only between sites with like neighbours, and to about 0.03 electron. A positive imbalance makes Vzz more positive, but uneven p orbitals, which aren't counted, often outweigh it.", "The isomer shift is against a source in Pt, from the density at the nucleus by a straight line that is fitted to the measured shifts of 12 sites. It misses those by nearly a fifth of their range, so the shift isn't given as a value."]}, "run_times": {"this_property": ["r²SCAN single point with electric field gradients (14 atoms, 504 k-points): 82 s on 4 vCPUs (Intel Xeon).", "r²SCAN single point with electric field gradients on a coarser k-mesh as a check (14 atoms, 256 k-points): 70 s on 4 vCPUs (Intel Xeon).", "r²SCAN single point (14 atoms, 256 k-points): 20 s on 16 vCPUs (AMD EPYC).", "Together these used 15 vCPU-minutes."]}}